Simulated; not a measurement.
{"molecule": "Re(O)Me", "what": "How methyloxorhenium ionises, takes up an electron and breaks into ions, in the gas", "formula": "CH3ORe", "ligands": {"Me": "methyl"}, "about": "Each species is calculated as one molecule in vacuum, in its lowest form found. Molecules are chosen to fill series, and some have never been made.", "series": ["The ions of M(O)Me, in the gas", "The ions of Re(O)X, in the gas", "The ions of ReOₙMe, in the gas", "Ions by the loss of O from M(O)Me, in the gas", "Ions by the loss of O from Re(O)X, in the gas", "Ions by the loss of O from ReOₙMe, in the gas", "Ions by the loss of Me from M(O)Me, in the gas", "Ions by the loss of X from Re(O)X, in the gas", "Ions by the loss of Me from ReOₙMe, in the gas"], "method": {"program": "PySCF 2.15.1, with density fitting. Our own code converges most of its orbitals, by direct minimisation, moves the atoms, and does some of its sums in a faster order.", "structures": "Relaxed in ωB97X-D3(BJ) and def2-TZVP (def2-SVP on C and H past 12 atoms), with core potentials beyond Kr, and with diffuse s and p functions for an anion. Differences of its forces gave the harmonic vibrations. Hirshfeld's charges and spins rest on spherical, spin-restricted Hartree–Fock atoms in their ground configurations, with fractional fillings.", "search": "A neutral's shapes, conformers and spins were searched with the learned potential OrbMol-v2, and then with DFT. Each ion was relaxed in its likely spins, first in def2-SVP, from the neutral's structure, from forms that the potential proposed and, with up to 8 atoms, from stretched and bent ones. It's the lowest form that any start reached, even if its bonds changed. Other isomers weren't searched for, and may lie lower.", "energies": "Differences of single points on those structures, with all electrons and scalar relativity (X2C), in x2c-TZVPPall with diffuse s, p and d functions (on H, x2c-TZVPall with a diffuse s). Each electronic state is the lowest found in ωB97X-D3(BJ), and the other methods start from it. Open shells are unrestricted, and so is a singlet where that was found to lower it. The main method is ωB97M-V, whose VV10 term is added after convergence, and B2GP-PLYP is a double hybrid. Each species has the spin that is lowest in ωB97M-V, unless all three other functionals put another lower. PBE0, and r²SCAN more so, tend to spread a hole or an extra electron too widely, which makes such ions too stable. An anion counts only if it holds its electron, in ωB97M-V and at its own structure, since the energy of one that doesn't depends on the basis.", "CCSD(T)": "On BHandHLYP's determinant of the same state, in x2c-QZVPPall with diffuse s to f functions (on H, x2c-TZVPPall with diffuse s and p). The empty orbitals are cut to the natural ones with fillings over about 10⁻⁴, and MP2 adds the rest. The valence is correlated, with the outer core of groups 1 to 12 and the filled d shell of groups 13 and 14. It isn't extrapolated to a complete basis.", "shared_terms": "Every method's value includes the same spin–orbit shift, from two-component X2C with Boettger's screening, in a split-valence basis, with 30% exact and 70% non-collinear Slater exchange, whose spin part is scaled where a transition metal's spin would otherwise change. In tests that scaling itself lowered a state by up to 0.14 eV (2% of an ionisation energy), and which states had it isn't recorded. The shift can also miss much of a degenerate level's lowering, which matters most in small radicals of heavy metals. Adiabatic values and thresholds are for 0 K, with the same unscaled zero-point energies. Vertical ones have none. An affinity is positive where the anion lies below the neutral.", "neutrals_whose_search_was_refined_in_PBE0-D3(BJ)_in_dft": ["CH3"]}, "checks_against_measurements": ["On 24 measured vertical ionisation energies of transition metals' compounds (d⁰ and d¹⁰ halides and oxides, metallocenes and two carbonyls), ωB97M-V is off by a mean of 0.22 eV (2.3%), which passes the limit of 5% that was set beforehand, as do its trends. Its mean signed error is -0.7%, and its largest is 0.64 eV. Its differences between related molecules are 32% off, and 27 of the 30 that are clearly not zero have the right sign. The other methods' mean errors are PBE0-D3(BJ) 3.5% on 24, r²SCAN-D4 4.2% on 24, B2GP-PLYP-D3(BJ) 4.2% on 24, CCSD(T) 1.6% on 16.", "On 23 measured adiabatic ionisation energies of transition metals' compounds (small oxides, carbonyls, Cp compounds and three monofluorides), ωB97M-V is off by a mean of 0.22 eV (2.9%), which passes the limit of 5% that was set beforehand, as do its trends. It had no case like this one, so this counts as unchecked.", "On 36 measured adiabatic electron affinities of transition metals' compounds (mostly oxides and carbonyls, with only two halides), ωB97M-V is off by a mean of 0.20 eV (9.8%), which passes the limit of 12% that was set beforehand, as do its trends. It had no case like this one, so this counts as unchecked.", "On 14 measured vertical detachment energies (two thirds of them of metal halides' closed-shell anions), ωB97M-V is off by a mean of 0.13 eV (2.7%), but that is too few to judge. It gave no value for 1 more. Its mean signed error is -2.0%, and its largest is 0.22 eV. Its differences between related molecules are 17% off, and 5 of the 5 that are clearly not zero have the right sign. The other methods' mean errors are PBE0-D3(BJ) 11.1% on 14, r²SCAN-D4 15.0% on 14, B2GP-PLYP-D3(BJ) 5.4% on 14, CCSD(T) 1.2% on 14.", "On 16 measured thresholds of dissociative ionisation (of halomethanes, three hydrides and three carbonyls), ωB97M-V is off by a mean of 0.25 eV (2.1%), which passes the limit of 3% that was set beforehand, as do its trends. It had no case like this one, so this counts as unchecked.", "Vertical affinities and the other thresholds have no check of their own."], "check_of_the_search": "120 of these molecules, of up to 25 atoms, were drawn at random and calculated again from other starts, with twice the search. Of 63 main-group ones, 59 kept their ionisation energies and adiabatic affinity within 0.05 eV (about 0.5% of an ionisation energy), and in 1 a value changed by over 0.2 eV or only one search found the ion. Of 57 with a transition metal, 54 kept their ionisation energies and adiabatic affinity within 0.05 eV (about 0.5% of an ionisation energy), and in none a value changed by over 0.2 eV or only one search found the ion.", "check_in_a_second_code": "Psi4 1.11 repeated ωB97M-V's single points for 56 small molecules drawn at random, from its own first guess and with no search for the electronic state. Of 99 adiabatic ionisation energies and affinities, 88 agree within 0.02 eV (about 0.2% of an ionisation energy, or 1% of an affinity), and 9 differ by over 0.1 eV. In 8 of those Psi4's total energies are the higher, as they would be if it stopped in a higher state. The median difference is 0.3 meV. ", "doubts": ["Some of these results are doubtful; see the notes after them."], "ionisation": {"vertical_ionisation_energy": {"eV": {"ωB97M-V": 8.46, "PBE0-D3(BJ)": 8.25, "r²SCAN-D4": 8.22, "B2GP-PLYP-D3(BJ)": 8.55, "CCSD(T)": 8.37}, "agreement": "They agree on its sign, and span 0.33 eV (4% of ωB97M-V's).", "of_which_eV": {"spin–orbit": 0.25}}, "adiabatic_ionisation_energy": {"eV": {"ωB97M-V": 8.42, "PBE0-D3(BJ)": 8.21, "r²SCAN-D4": 8.18, "B2GP-PLYP-D3(BJ)": 8.48, "CCSD(T)": 8.35}, "agreement": "They agree on its sign, and span 0.30 eV (4% of ωB97M-V's).", "of_which_eV": {"zero-point": 0.0, "spin–orbit": 0.24}}, "the_ion's_relaxation_from_the_neutral's_structure_in_ωB97M-V_eV": -0.03, "the_orbital_that_is_emptied_in_ωB97M-V": {"percent_on": {"Re 5d": 55, "Re 6s": 39}, "rms_radius_Å": 1.5, "without_that_electron_it_is_a": "quartet"}}, "attachment": {"vertical_electron_affinity": {"eV": {"ωB97M-V": 1.08, "PBE0-D3(BJ)": 1.06, "r²SCAN-D4": 1.09, "B2GP-PLYP-D3(BJ)": 1.04, "CCSD(T)": 1.14}, "agreement": "They agree on its sign, and span 0.10 eV (9% of ωB97M-V's).", "of_which_eV": {"spin–orbit": -0.05}}, "adiabatic_electron_affinity": {"eV": {"ωB97M-V": 1.09, "PBE0-D3(BJ)": 1.01, "r²SCAN-D4": 0.96, "B2GP-PLYP-D3(BJ)": 0.94, "CCSD(T)": 1.08}, "agreement": "They agree on its sign, and span 0.15 eV (14% of ωB97M-V's).", "of_which_eV": {"zero-point": 0.02, "spin–orbit": -0.19}}, "anion's_vertical_detachment_energy": {"eV": {"ωB97M-V": 1.33, "PBE0-D3(BJ)": 1.26, "r²SCAN-D4": 1.17, "B2GP-PLYP-D3(BJ)": 1.14, "CCSD(T)": 1.22}, "agreement": "They agree on its sign, and span 0.19 eV (14% of ωB97M-V's).", "of_which_eV": {"spin–orbit": -0.18}}, "the_ion's_relaxation_from_the_neutral's_structure_in_ωB97M-V_eV": -0.13, "the_extra_electron's_orbital_in_the_relaxed_anion_in_ωB97M-V": {"percent_on": {"Re 5d": 59, "O 2p": 27, "beyond the free atoms' filled and partly filled shells": 11}, "rms_radius_Å": 1.6, "without_that_electron_it_is_a": "triplet"}}, "breaking": {"a_threshold_is": "The least energy that an electron has to bring, for two parts at rest in their lowest forms. An ion can appear later than that, since no barrier or rate of breaking is calculated, and attachment happens only at the molecule's resonances, which aren't calculated either. A negative threshold means that the step gives out energy. To break a bond into neutrals or an ion pair, an electron usually has to excite the molecule first, which can take several eV more than the energy given. Only the breaks that are listed were calculated, and another, such as one within a ligand or the loss of H2 or HX, may need less.", "breaks": [{"parts": [{"species": "ReMe", "name": "methylrhenium", "spins": {"ReMe": "quintet", "ReMe⁺": "sextet", "ReMe⁻": "sextet"}, "in_ωB97M-V_eV": {"adiabatic ionisation energy": 7.29, "adiabatic electron affinity": 0.52}}, {"species": "O", "name": "oxygen atom", "spins": {"O": "triplet", "O⁺": "quartet", "O⁻": "doublet"}, "in_ωB97M-V_eV": {"adiabatic ionisation energy": 13.79, "adiabatic electron affinity": 1.47}}], "thresholds": [{"bond dissociation energy at 0 K": "Re(O)Me → ReMe + O", "eV": {"ωB97M-V": 6.31, "PBE0-D3(BJ)": 6.42, "r²SCAN-D4": 6.94, "B2GP-PLYP-D3(BJ)": 6.66, "CCSD(T)": 6.44}, "agreement": "They agree on its sign, and span 0.63 eV (10% of ωB97M-V's).", "of_which_eV": {"zero-point": -0.08, "spin–orbit": 0.35}}, {"dissociative ionisation": "e⁻ + Re(O)Me → ReMe⁺ + O + 2 e⁻", "eV": {"ωB97M-V": 13.61, "PBE0-D3(BJ)": 13.33, "r²SCAN-D4": 13.76, "B2GP-PLYP-D3(BJ)": 13.81, "CCSD(T)": 13.54}, "agreement": "They agree on its sign, and span 0.48 eV (4% of ωB97M-V's).", "of_which_eV": {"zero-point": -0.07, "spin–orbit": 0.39}, "dissociation_energy_of_Re(O)Me⁺_into_these_in_ωB97M-V_eV": 5.18}, {"dissociative ionisation": "e⁻ + Re(O)Me → ReMe + O⁺ + 2 e⁻", "eV": {"ωB97M-V": 20.1, "PBE0-D3(BJ)": 20.25, "r²SCAN-D4": 20.62, "B2GP-PLYP-D3(BJ)": 20.3, "CCSD(T)": 19.94}, "agreement": "They agree on its sign, and span 0.68 eV (3% of ωB97M-V's).", "of_which_eV": {"zero-point": -0.08, "spin–orbit": 0.35}, "dissociation_energy_of_Re(O)Me⁺_into_these_in_ωB97M-V_eV": 11.68}, {"dissociative attachment": "e⁻ + Re(O)Me → ReMe⁻ + O", "eV": {"ωB97M-V": 5.79, "PBE0-D3(BJ)": 5.89, "r²SCAN-D4": 6.38, "B2GP-PLYP-D3(BJ)": 6.2, "CCSD(T)": 5.79}, "agreement": "They agree on its sign, and span 0.59 eV (10% of ωB97M-V's).", "of_which_eV": {"zero-point": -0.12, "spin–orbit": 0.36}, "dissociation_energy_of_Re(O)Me⁻_into_these_in_ωB97M-V_eV": 6.88}, {"dissociative attachment": "e⁻ + Re(O)Me → ReMe + O⁻", "eV": {"ωB97M-V": 4.84, "PBE0-D3(BJ)": 5.05, "r²SCAN-D4": 5.45, "B2GP-PLYP-D3(BJ)": 5.28, "CCSD(T)": 5.05}, "agreement": "They agree on its sign, and span 0.61 eV (13% of ωB97M-V's).", "of_which_eV": {"zero-point": -0.08, "spin–orbit": 0.35}, "dissociation_energy_of_Re(O)Me⁻_into_these_in_ωB97M-V_eV": 5.94}, {"ion pair": "e⁻ + Re(O)Me → ReMe⁺ + O⁻ + e⁻", "eV": {"ωB97M-V": 12.14, "PBE0-D3(BJ)": 11.97, "r²SCAN-D4": 12.27, "B2GP-PLYP-D3(BJ)": 12.43, "CCSD(T)": 12.14}, "agreement": "They agree on its sign, and span 0.46 eV (4% of ωB97M-V's).", "of_which_eV": {"zero-point": -0.07, "spin–orbit": 0.39}}]}, {"parts": [{"species": "ReO", "name": "rhenium monoxide", "spins": {"ReO": "quartet", "ReO⁺": "quintet", "ReO⁻": "quintet"}, "in_ωB97M-V_eV": {"adiabatic ionisation energy": 8.53, "adiabatic electron affinity": 1.71}}, {"species": "CH3", "name": "methyl radical", "spins": {"CH3": "doublet", "CH3⁺": "singlet", "CH3⁻": "singlet"}, "in_ωB97M-V_eV": {"adiabatic ionisation energy": 9.74, "adiabatic electron affinity": 0.05}}], "thresholds": [{"bond dissociation energy at 0 K": "Re(O)Me → ReO + CH3", "eV": {"ωB97M-V": 3.16, "PBE0-D3(BJ)": 3.23, "r²SCAN-D4": 3.22, "B2GP-PLYP-D3(BJ)": 3.22, "CCSD(T)": 3.06}, "agreement": "They agree on its sign, and span 0.17 eV (5% of ωB97M-V's).", "of_which_eV": {"zero-point": -0.14}}, {"dissociative ionisation": "e⁻ + Re(O)Me → ReO⁺ + CH3 + 2 e⁻", "eV": {"ωB97M-V": 11.93, "PBE0-D3(BJ)": 11.71, "r²SCAN-D4": 11.68, "B2GP-PLYP-D3(BJ)": 12.13, "CCSD(T)": 11.69}, "agreement": "They agree on its sign, and span 0.45 eV (4% of ωB97M-V's).", "of_which_eV": {"zero-point": -0.14, "spin–orbit": 0.25}, "dissociation_energy_of_Re(O)Me⁺_into_these_in_ωB97M-V_eV": 3.51}, {"dissociative ionisation": "e⁻ + Re(O)Me → ReO + CH3⁺ + 2 e⁻", "eV": {"ωB97M-V": 12.9, "PBE0-D3(BJ)": 13.22, "r²SCAN-D4": 13.37, "B2GP-PLYP-D3(BJ)": 12.99, "CCSD(T)": 12.87}, "agreement": "They agree on its sign, and span 0.50 eV (4% of ωB97M-V's).", "of_which_eV": {"zero-point": -0.1}, "dissociation_energy_of_Re(O)Me⁺_into_these_in_ωB97M-V_eV": 4.71}, {"dissociative attachment": "e⁻ + Re(O)Me → ReO⁻ + CH3", "eV": {"ωB97M-V": 1.71, "PBE0-D3(BJ)": 1.81, "r²SCAN-D4": 1.85, "B2GP-PLYP-D3(BJ)": 1.89, "CCSD(T)": 1.67}, "agreement": "They agree on its sign, and span 0.22 eV (13% of ωB97M-V's).", "of_which_eV": {"zero-point": -0.15, "spin–orbit": 0.25}, "dissociation_energy_of_Re(O)Me⁻_into_these_in_ωB97M-V_eV": 2.8}, {"dissociative attachment": "e⁻ + Re(O)Me → ReO + CH3⁻", "eV": {"ωB97M-V": 3.11, "PBE0-D3(BJ)": 3.3, "r²SCAN-D4": 3.35, "B2GP-PLYP-D3(BJ)": 3.27, "CCSD(T)": 3.01}, "agreement": "They agree on its sign, and span 0.34 eV (11% of ωB97M-V's).", "of_which_eV": {"zero-point": -0.17}, "dissociation_energy_of_Re(O)Me⁻_into_these_in_ωB97M-V_eV": 4.39}, {"ion pair": "e⁻ + Re(O)Me → ReO⁻ + CH3⁺ + e⁻", "eV": {"ωB97M-V": 11.44, "PBE0-D3(BJ)": 11.8, "r²SCAN-D4": 12.0, "B2GP-PLYP-D3(BJ)": 11.66, "CCSD(T)": 11.47}, "agreement": "They agree on its sign, and span 0.56 eV (5% of ωB97M-V's).", "of_which_eV": {"zero-point": -0.11, "spin–orbit": 0.25}}]}], "notes": ["In ωB97M-V the lowest dissociative ionisation here is e⁻ + Re(O)Me → ReO⁺ + CH3 + 2 e⁻, at 11.93 eV. It's the lowest in the other methods too.", "In ωB97M-V the lowest dissociative attachment here is e⁻ + Re(O)Me → ReO⁻ + CH3, at 1.71 eV. It's the lowest in the other methods too."]}, "structures": [{"species": "Re(O)Me", "spin": "triplet", "⟨S²⟩_in_ωB97M-V": 2.01, "spins_relaxed": ["singlet", "triplet", "quintet"], "electronic_energies_of_other_low_spins_over_this_one_eV": {"quintet": {"ωB97M-V": 0.26, "PBE0-D3(BJ)": 0.07, "r²SCAN-D4": 0.09, "B2GP-PLYP-D3(BJ)": 0.3}, "singlet": {"ωB97M-V": 0.3, "PBE0-D3(BJ)": 0.28, "r²SCAN-D4": 0.16, "B2GP-PLYP-D3(BJ)": 0.33, "note": "This is a mixture of spins (⟨S²⟩ is 0.96 in ωB97M-V), so the pure singlet's gap may differ much. It's probably about twice as large."}}, "starts_relaxed": {"by the learned potential": 54, "by DFT": 15}, "in_ωB97X-D3(BJ)": {"parts": [{"part": "Re", "count": 1, "Hirshfeld_charge_e": 0.35, "Hirshfeld_spin": 1.9}, {"part": "O", "count": 1, "distances_Å": {"Re–O": 1.662}, "Hirshfeld_charge_e": -0.27, "Hirshfeld_spin": 0.04}, {"part": "Me", "count": 1, "distances_Å": {"Re–C": 2.055}, "Hirshfeld_charge_e": -0.08, "Hirshfeld_spin": 0.06}], "angles_degrees": {"C–Re–O": [123]}, "zero_point_energy_eV": 1.016, "harmonic_wavenumbers_cm⁻¹": "106 191 512 526 667 1083 1219 1418 1428 3006 3070 3167", "atoms_Å": "Re 0.000 0.000 0.000; O -1.094 1.055 0.673; C 1.838 0.598 -0.698; H 1.871 0.361 -1.771; H 2.596 -0.012 -0.185; H 2.069 1.653 -0.554"}}, {"species": "Re(O)Me⁺", "spin": "quartet", "⟨S²⟩_in_ωB97M-V": 3.78, "spins_relaxed": ["doublet", "quartet"], "electronic_energies_of_other_low_spins_over_this_one_eV": {"doublet": {"ωB97M-V": 0.14, "PBE0-D3(BJ)": 0.27, "r²SCAN-D4": 0.25, "B2GP-PLYP-D3(BJ)": -0.01, "note": "This is a mixture of spins (⟨S²⟩ is 0.98 in ωB97M-V), so the pure doublet's gap may differ much."}}, "starts_relaxed": {"by the learned potential": 32, "by DFT": 12}, "in_ωB97X-D3(BJ)": {"parts": [{"part": "Re", "count": 1, "Hirshfeld_charge_e": 1.0, "Hirshfeld_spin": 2.84}, {"part": "O", "count": 1, "distances_Å": {"Re–O": 1.651}, "Hirshfeld_charge_e": -0.13, "Hirshfeld_spin": 0.06}, {"part": "Me", "count": 1, "distances_Å": {"Re–C": 2.023}, "Hirshfeld_charge_e": 0.13, "Hirshfeld_spin": 0.1}], "angles_degrees": {"C–Re–O": [121]}, "zero_point_energy_eV": 1.018, "harmonic_wavenumbers_cm⁻¹": "113 194 498 570 720 1105 1254 1371 1397 2975 3043 3178", "atoms_Å": "Re 0.000 0.000 0.000; O -1.050 1.059 0.708; C 1.814 0.624 -0.640; H 1.860 0.370 -1.714; H 2.553 -0.002 -0.109; H 2.047 1.678 -0.496"}}, {"species": "Re(O)Me⁻", "spin": "quartet", "⟨S²⟩_in_ωB97M-V": 3.78, "spins_relaxed": ["doublet", "quartet", "sextet"], "electronic_energies_of_other_low_spins_over_this_one_eV": {"doublet": {"ωB97M-V": 0.05, "PBE0-D3(BJ)": 0.03, "r²SCAN-D4": -0.05, "B2GP-PLYP-D3(BJ)": -0.04}}, "starts_relaxed": {"by the learned potential": 48, "by DFT": 14}, "in_ωB97X-D3(BJ)": {"parts": [{"part": "Re", "count": 1, "Hirshfeld_charge_e": -0.2, "Hirshfeld_spin": 2.73}, {"part": "O", "count": 1, "distances_Å": {"Re–O": 1.737}, "Hirshfeld_charge_e": -0.49, "Hirshfeld_spin": 0.17}, {"part": "Me", "count": 1, "distances_Å": {"Re–C": 2.101}, "Hirshfeld_charge_e": -0.32, "Hirshfeld_spin": 0.1}], "angles_degrees": {"C–Re–O": [127]}, "zero_point_energy_eV": 0.997, "harmonic_wavenumbers_cm⁻¹": "147 197 465 610 628 929 1188 1413 1453 2933 3044 3072", "atoms_Å": "Re 0.000 0.000 0.000; O -1.503 0.871 -0.012; C 1.706 0.392 -1.163; H 1.582 0.266 -2.246; H 2.379 -0.414 -0.807; H 2.204 1.350 -0.969"}}], "notes_on_the_results": {"doubts": ["CCSD(T) is unsure, since its triples move it by 0.83 eV for e⁻ + Re(O)Me → ReMe⁺ + O + 2 e⁻ (and over 0.6 eV for 4 more thresholds).", "The spin–orbit shift, which is only rough for a transition metal's ions, is 0.39 eV for e⁻ + Re(O)Me → ReMe⁺ + O + 2 e⁻ (and over 0.3 eV for 5 more thresholds).", "The doublet of Re(O)Me⁺ lies too close to its quartet to be sure of its spin.", "The methods disagree on the spin of Re(O)Me⁻: the doublet is lower in r²SCAN-D4 and B2GP-PLYP-D3(BJ), by up to 0.05 eV. The relaxed Re(O)Me⁻ is taken as the quartet in every method.", "The methods disagree on the spin of ReO: the doublet is lower in r²SCAN-D4, by up to 0.04 eV. The relaxed ReO is taken as the quartet in every method.", "The methods disagree on the spin of ReO: the sextet is lower in PBE0-D3(BJ) and r²SCAN-D4, by up to 0.15 eV. The relaxed ReO is taken as the quartet in every method.", "The run of ReO with spin–orbit coupling didn't converge in its own spin, so its values lack that shift.", "The methods disagree on the spin of ReO⁺: the triplet is lower in B2GP-PLYP-D3(BJ), by up to 0.37 eV. The relaxed ReO⁺ is taken as the quintet in every method.", "The methods disagree on the spin of ReO⁺: the singlet is lower in B2GP-PLYP-D3(BJ), by up to 0.14 eV. The relaxed ReO⁺ is taken as the quintet in every method.", "In the reference determinant of CCSD(T), Re(O)Me⁻ at the neutral's structure is a mixture of spins (⟨S²⟩ is 0.96, against 0.75 for a pure doublet), which makes CCSD(T) and B2GP-PLYP-D3(BJ) less sure."]}, "run_times": ["search over shapes, conformers and spins, with the learned potential OrbMol-v2, 3 runs (2 to 6 atoms): 13 to 30 s each on 4 vCPUs (AMD EPYC).", "ωB97X-D3(BJ) relaxations of a neutral species, with its vibrations, and its single points in four functionals and with spin–orbit coupling, and its ions at that structure, its Hartree–Fock orbitals and its dipole in small fields, in PySCF, 5 runs (1 to 6 atoms): 35 to 1,615 s each on 4 vCPUs (AMD EPYC).", "CCSD(T) in a quadruple-zeta basis, in PySCF, 12 runs (2 to 6 atoms): 59 to 564 s each on 8 vCPUs (AMD EPYC).", "search over the ions' shapes, conformers and spins, with the learned potential OrbMol-v2, 3 runs (4 to 6 atoms): 24 to 33 s each on 4 vCPUs (AMD EPYC).", "ωB97X-D3(BJ) relaxations of a cation, with its vibrations, and its single points in four functionals and with spin–orbit coupling, in PySCF, 5 runs (1 to 6 atoms): 7 to 790 s each on 4 vCPUs (AMD EPYC).", "ωB97X-D3(BJ) relaxations of an anion, with its vibrations, and its single points in four functionals and with spin–orbit coupling, in PySCF, 5 runs (1 to 6 atoms): 10 to 1,491 s each on 4 vCPUs (AMD EPYC).", "CCSD(T) in a quadruple-zeta basis, in PySCF, 6 runs (1 to 4 atoms): 5 to 14 s each on 4 vCPUs (AMD EPYC)."]}